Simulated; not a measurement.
{"formula": "Ag2S", "space_group": "Cmcm", "property": "Bader charges", "method": {"name": "r²SCAN, with Bader's analysis of the density", "program": "our DFT code", "known_error": "In our tests on over 100 crystals, our DFT code's and VASP's mean charges of an element differed by 0.01 e in the median, and by about 0.3 e at most, in perchlorates, where our DFT code's match a calculation with all the electrons."}, "notes": ["A Bader charge is not an oxidation state: in a salt it's usually smaller, and in an alloy it also counts how the atoms share the space.", "Our own script averages the atoms' charges, and gives any maximum of the density on a bond between two like atoms of a non-metal or metalloid to those atoms.", "The remaining notes are on the crystal's structure and ground state.", "r²SCAN puts Cu's and Ag's filled d levels too high, so such a compound's gap is typically 0.6 to 1.1 eV too narrow, and can close."], "caution": "The crystal's structure or ground state is in some doubt; see the notes after the results.", "structure": {"cell": {"a": 4.76, "b": 6.963, "c": 7.378}, "sites": [["Ag", "4a", 0, 0, 0], ["Ag", "4c", 0, 0.387, 0.25], ["S", "4c", 0, 0.775, 0.25]], "relaxed_in": "r²SCAN", "starting_structure": "a calculated one from the Materials Project"}, "values": {"mean_charges_e": {"Ag": 0.36, "S": -0.72}, "mean_basin_volumes_Å3": {"Ag": 20.0, "S": 21.1}}, "ground_state": {"method": "r²SCAN", "program": "our DFT code", "energy_above_hull_meV_per_atom": 0, "magnetic_order": "none"}, "notes_on_the_results": {"notes": ["The remaining notes are on the crystal's structure and ground state.", "The crystal's relaxation began in space group C2/m with 6 atoms in the primitive cell, and ended within 0.03 Å of the higher symmetry of space group Cmcm.", "Only estimates put some other structures of this formula higher, so one may still be lower. They rest partly on a stored DFT result in our DFT code's r²SCAN+rVV10, shifted by a fit to the scale of our DFT code's r²SCAN, and partly on a structure that a learned potential relaxed, and DFT didn't."]}, "run_times": {"this_property": ["Our DFT code, r²SCAN single point with Bader charges (6 atoms, 324 k-points): 12 s on 4 vCPUs (AMD EPYC)."]}}